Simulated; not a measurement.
{"property": "segregation of a dopant, solute or vacancy to a planar fault", "host": "Ru", "host_structure": "hcp", "fault": "I2 stacking fault on (0 0 0 1)", "guest": "Nb on a site of Ru", "series": ["Guests on sites of Ru at the I2 stacking fault on (0 0 0 1) in hcp Ru"], "definition": "A segregation energy is that of the cell with the guest at a site, less that with it at the reference, 11.8 Å from the fault's middle. A negative one means that the fault binds the guest.", "method": "r²SCAN, with plane waves and PAW, in a fixed periodic cell of 144 sites, in which the faults lie 26 Å apart and the guest 9.4 Å from its images. The learned potential PET-MAD, which knows no charge, relaxed 15 starts, with the guest or its neighbours pushed off each site. r²SCAN relaxed every atom, from each ideal site, keeping each start's symmetry. The plane waves faded out smoothly about a cutoff of 450 eV, with Gaussian smearing of 0.2 eV, and energies are taken to zero width. It was relaxed on 4×4×1 k-points, and its energy is on 7×7×2. The DFT code's search for lower electronic states ran on each final structure, on the coarser mesh, and included magnetic ones. PBEsol and RPBE repeated the main sites as single points on r²SCAN's structures, at 360 and 360 eV. The structures were scaled by 0.996 for PBEsol and 1.011 for RPBE, which brings the pure host to that functional's own volume. There is no spin–orbit coupling, and no vibration or temperature. Neighbours are listed out to 3.22 Å, or to 1.22 times the nearest one's distance if that is more.", "known_errors": "No segregation energy has been checked directly. The changes that they imply in an intrinsic fault's energy missed their check against four measured alloys of Cu and Ag, with 5 to 10% of solute: all fell, as measured, but the median error was 75% (8 mJ/m²), and the three of Cu fell too far. Wider or longer cells, or denser k-meshes, moved the energies of ten substitutional solutes in nonmagnetic elemental metals by 0.005 eV (5%) on average, and at most by 0.02. Larger cells weren't tried in compounds. A search with three times the starts and no symmetry changed one of 13 cases drawn at random, none of them an interstitial, by over 0.01 eV. That was Ni in TiN, by 0.06, which can leave its site in several directions. A metal's expansion is an estimate, corrected by the finer mesh's stress and a guessed stiffness, and can differ by 0.05 Å from its relaxed structure's.", "segregation_energy_on_the_site_nearest_the_fault's_middle_eV": {"r2SCAN": -0.265, "PBEsol": -0.246, "RPBE": -0.227}, "sites": [{"height_ang": -1.11, "segregation_energy_eV": {"r2SCAN": -0.265, "PBEsol": -0.246, "RPBE": -0.227}, "r2SCAN": {"without_the_guest": {"stacking": "cubic", "neighbours_ang": "3 Ru at 2.643, 6 Ru at 2.704, 3 Ru at 2.720", "bader_charge_e": -0.01}, "neighbours_ang": "1 Ru at 2.690, 2 Ru at 2.701, 2 Ru at 2.736, 7 Ru at 2.749", "move_off_the_site_ang": 0.04, "bader_charge_e": 1.31, "segregation_on_the_coarser_mesh_eV": -0.26}}, {"height_ang": -3.25, "segregation_energy_eV": {"r2SCAN": -0.05, "PBEsol": -0.043, "RPBE": -0.045}, "r2SCAN": {"without_the_guest": {"stacking": "hexagonal", "neighbours_ang": "3 Ru at 2.627, 3 Ru at 2.643, 6 Ru at 2.704", "bader_charge_e": 0.01}, "neighbours_ang": "4 Ru at 2.679, 2 Ru at 2.687, 6 Ru at 2.727", "move_off_the_site_ang": 0.03, "bader_charge_e": 1.32, "segregation_on_the_coarser_mesh_eV": -0.059}}, {"height_ang": -5.36, "segregation_energy_eV": {"r2SCAN": -0.015}, "r2SCAN": {"without_the_guest": {"stacking": "hexagonal", "neighbours_ang": "3 Ru at 2.627, 3 Ru at 2.648, 6 Ru at 2.704", "bader_charge_e": 0.0}, "neighbours_ang": "3 Ru at 2.655, 3 Ru at 2.690, 6 Ru at 2.731", "move_off_the_site_ang": 0.0, "bader_charge_e": 1.31, "segregation_on_the_coarser_mesh_eV": -0.02}}, {"height_ang": -9.63, "segregation_energy_eV": {"r2SCAN": 0.008}, "r2SCAN": {"without_the_guest": {"stacking": "hexagonal", "neighbours_ang": "6 Ru at 2.643, 6 Ru at 2.704", "bader_charge_e": 0.0}, "neighbours_ang": "6 Ru at 2.677, 6 Ru at 2.731", "move_off_the_site_ang": 0.0, "bader_charge_e": 1.31, "segregation_on_the_coarser_mesh_eV": 0.004}}, {"height_ang": -11.76, "role": "the reference", "stands_at_eV": 0.0, "r2SCAN": {"without_the_guest": {"stacking": "hexagonal", "neighbours_ang": "6 Ru at 2.641, 6 Ru at 2.704", "bader_charge_e": 0.0}, "neighbours_ang": "4 Ru at 2.674, 2 Ru at 2.680, 6 Ru at 2.730", "move_off_the_site_ang": 0.01, "bader_charge_e": 1.31}}], "change_in_the_fault's_energy_for_each_percent_of_those_sites_mJ_per_m2": {"about": "It's an estimate for dilute guests spread at random, with no segregation. One part sums the energies on the 6 atomic planes of Ru nearest the fault, and is uncertain by about 1.2, from the reference alone. The other is from the fault's own stress, as each per cent changes the lattice by +0.1%, taken as alike along all axes.", "r2SCAN": -13.2, "its_parts": {"from_the_sites": -16.7}}, "relaxation_volume_at_the_reference_from_the_cell's_pressure_r2SCAN_ang3": 4.1, "clean_fault_r2SCAN": {"energy_mJ_per_m2": 661, "expansion_along_the_normal_ang": 0.08, "volume_for_each_site_ang3": 13.54}, "perfect_crystal_r2SCAN": {"space_group": "P6_3/mmc (194)", "unstrained_cell_to_which_the_indices_refer": {"a_ang": 2.704, "b_ang": 2.704, "c_ang": 4.263, "alpha": 90.0, "beta": 90.0, "gamma": 120.0}, "bulk_modulus_at_fixed_shape_and_sites_GPa": 338}, "structures_r2SCAN": {"about": "The atoms are those nearest the guest, in Å from it, with z along the fault's normal.", "cell_ang": [[8.113, -4.684, 0.0], [0.0, 9.368, 0.0], [-1.352, -0.781, 25.654]], "at_a_height_of_-1.11_ang": ["Nb 0.000 0.000 0.000", "Ru -1.349 -0.779 -2.193", "Ru 0.014 1.581 -2.190", "Ru 1.376 -0.778 -2.190", "Ru 0.024 -1.587 2.228", "Ru -1.363 0.814 2.228", "Ru -1.375 -2.376 -0.034", "Ru -2.745 -0.003 -0.034", "Ru 1.383 -2.375 -0.034", "Ru -1.366 2.385 -0.034", "Ru 1.400 0.808 2.224", "Ru 1.371 2.384 -0.034", "Ru 2.750 -0.004 -0.034", "Ru -2.671 -1.542 2.191", "Ru 0.014 -3.104 -2.165", "Ru -2.681 1.564 -2.165", "Ru 2.710 1.565 -2.167", "Ru 2.710 -1.542 2.188", "Ru 0.020 3.118 2.188", "Ru 0.013 0.007 -4.281", "Ru -1.344 -0.776 4.337", "Ru 0.010 1.569 4.338", "Ru 1.364 -0.776 4.338", "Ru -1.314 -3.882 2.199", "Ru -4.019 0.803 2.199", "Ru 1.357 -3.883 2.197", "Ru -2.684 3.117 2.197", "Ru -1.338 3.912 -2.180", "Ru 2.719 -3.115 -2.180", "Ru -4.051 -2.339 -0.042"], "at_the_reference": ["Nb 0.000 0.000 0.000", "Ru 1.369 0.791 2.155", "Ru 0.000 -1.582 2.154", "Ru -1.370 0.791 2.154", "Ru 1.364 0.787 -2.165", "Ru -0.004 -1.583 -2.163", "Ru -1.373 0.788 -2.163", "Ru 1.358 2.369 -0.004", "Ru 2.730 -0.008 -0.004", "Ru -1.372 -2.360 -0.005", "Ru 1.372 -2.360 -0.005", "Ru -2.730 -0.008 -0.005", "Ru -1.358 2.369 -0.005", "Ru 2.700 -1.560 2.125", "Ru -0.001 3.118 2.125", "Ru -2.702 -1.560 2.125", "Ru 2.695 -1.562 -2.134", "Ru -0.005 3.115 -2.134", "Ru -2.705 -1.562 -2.135", "Ru 0.002 0.001 4.250", "Ru -0.004 -0.002 -4.255", "Ru 2.702 3.119 -2.141", "Ru 4.052 0.781 -2.141", "Ru -1.350 -3.905 2.133", "Ru 1.349 -3.906 2.133", "Ru -4.057 0.783 2.133", "Ru -2.708 3.121 2.133", "Ru 1.346 -3.908 -2.142", "Ru -2.711 3.119 -2.142", "Ru 4.056 2.342 -0.005"]}, "run_times": ["r²SCAN relaxation of the perfect crystal, in the DFT code (2 atoms): 19 s on 8 vCPUs (AMD EPYC).", "r²SCAN relaxation of a fault, with single points of it and of the perfect crystal, in the DFT code (12 atoms): 246 s on 16 vCPUs (AMD EPYC).", "a search of a guest's sites and forms on the learned potential PET-MAD (144 atoms): 40 s on 16 vCPUs (Intel Xeon).", "r²SCAN runs of the wide cell without a guest, in the DFT code, 2 runs (144 atoms): 122 to 395 s each on 16 vCPUs (AMD EPYC).", "r²SCAN relaxation and single point of a guest at one site, in the DFT code, 5 runs (144 atoms): 2,476 to 2,832 s each on 16 vCPUs (AMD EPYC).", "PBEsol search for the perfect crystal's volume, in the DFT code (2 atoms): 7 s on 8 vCPUs (AMD EPYC).", "PBEsol single points on r²SCAN's structures, in the DFT code, 3 runs (144 atoms): 793 to 897 s each on 16 vCPUs (AMD EPYC).", "RPBE search for the perfect crystal's volume, in the DFT code (2 atoms): 9 s on 8 vCPUs (AMD EPYC).", "RPBE single points on r²SCAN's structures, in the DFT code, 3 runs (144 atoms): 843 to 887 s each on 16 vCPUs (AMD EPYC)."]}